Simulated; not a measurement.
{"material": "amorphous Nb₃₉Hf₃₃Zr₂₈ oxide", "nominal_atomic_percent": {"Hf": 10.33, "Nb": 12.21, "O": 68.7, "Zr": 8.76}, "how_its_cells_were_made": "The learned potential PET-MAD-S 1.6 cooled 6 melts of about 98 atoms (starting temperature 4000 to 4400 K) at 88 to 97 K/ps, with its pressure corrected to DFT's, to 45% of their starting temperature, and then to 300 K in a few ps. VASP, in r²SCAN+rVV10 without spin, then relaxed each glass's atoms and volume at 0 K. Springs kept the hot anions from pairing. So fast a quench leaves more disorder than a real glass has, and the composition may really crystallise or unmix.", "cell": "Number 6 of 6. One cell's values scatter about the glass's.", "atoms_in_the_cell": {"Hf": 10, "Nb": 12, "O": 66, "Zr": 8}, "structure": {"method": "A learned potential's quench, last relaxed in r²SCAN+rVV10 by our DFT code.", "cubic_cell_side_angstrom": 10.77, "positions_angstrom": {"Hf": [[7.88, 7.3, 3.37], [0.5, 0.73, 2.71], [3.52, 2.14, 7.95], [5.33, 4.15, 3.48], [10.71, 1.63, 6.56], [2.5, 10.47, 5.36], [7.46, 1.77, 2.82], [5.38, 1.4, 5.43], [7.88, 10.05, 5.62], [6.33, 0.11, 8.81]], "Nb": [[0.78, 10.29, 8.86], [10.64, 6.18, 0.83], [2.38, 5.23, 9.29], [8.55, 4.41, 4.64], [4.13, 7.46, 3.98], [3.29, 0.45, 10.73], [7.65, 3.17, 7.58], [5.29, 7.69, 8.9], [0.61, 6.08, 3.89], [8.83, 8.47, 8.98], [2.38, 2.9, 4.6], [4.94, 5.85, 0.58]], "O": [[9.13, 6.57, 8.1], [1.23, 10.52, 6.98], [6.39, 0.17, 6.73], [5.01, 6.72, 7.37], [9.28, 0.61, 2.81], [6.64, 4.6, 8.48], [7.72, 1.57, 8.5], [1.3, 3.85, 9.93], [0.03, 9.89, 1.46], [1.63, 4.67, 4.68], [10.07, 5.32, 5.55], [1.97, 9.56, 10.08], [0.6, 1.93, 0.84], [2.37, 7.01, 3.29], [9.56, 4.61, 0.29], [6.87, 0.18, 1.66], [6.59, 5.17, 0.25], [9.05, 3.84, 8.75], [3.62, 8.76, 5.22], [3.82, 0.67, 6.68], [1.42, 9.8, 3.71], [10.71, 8.55, 8.09], [5.97, 8.08, 3.53], [4.82, 1.3, 9.26], [9.89, 9.95, 9.86], [7.2, 4.66, 6.12], [8.43, 8.25, 4.94], [4.98, 9.37, 8.36], [9.45, 5.89, 3.32], [4.81, 10.19, 0.17], [3.44, 3.64, 2.96], [3.52, 2.14, 0.6], [4.23, 3.4, 5.33], [6.16, 3.09, 2.06], [3.39, 4.75, 0.32], [3.58, 1.11, 4.3], [6.63, 2.8, 4.5], [1.29, 2.61, 3.03], [7.48, 9.69, 10.09], [3.83, 6.62, 9.69], [1.48, 5.92, 7.8], [0.15, 7.46, 2.23], [7.91, 8.57, 1.84], [1.87, 2.66, 6.6], [8.02, 9.24, 7.54], [2.38, 0.05, 1.6], [0.91, 5.02, 2.03], [8.71, 1.58, 0.43], [7.1, 7.29, 9.12], [9.48, 0.26, 5.88], [0.65, 7.47, 5.16], [7.1, 5.4, 3.69], [9.09, 2.93, 6.21], [2.26, 1.04, 9.11], [5.51, 7.67, 0.3], [5.67, 2.69, 7.13], [4.82, 5.95, 2.4], [1.24, 6.55, 10.47], [10.59, 1.35, 8.59], [3.89, 8.7, 2.33], [8.97, 3.17, 3.39], [6.73, 0.32, 4.24], [4.68, 5.89, 4.93], [3.68, 4.24, 8.19], [9.21, 7.16, 10.62], [1.01, 1.23, 4.83]], "Zr": [[8.84, 10.32, 0.97], [2.11, 3.39, 1.32], [10.72, 6.78, 6.92], [1.79, 8.83, 2.04], [5.84, 9.22, 1.65], [10.04, 2.61, 10.26], [8.14, 5.47, 9.68], [5.21, 4.83, 6.73]]}}, "density": {"method": "The volume that VASP's r²SCAN+rVV10 gave after the learned potential's quench.", "known_error": "It was 4% from the measured density (root mean square) in 45 oxide glasses and dense films.", "g_per_cm3": 6.23}, "thermal_conductivity": {"method": "Calculated by the harmonic theory of Allen and Feldman, in r²SCAN+rVV10 without spin, by our plane-wave PAW DFT code. That relaxed the cell's atoms again at its volume, to 0.003 eV/Å, and found its force constants by perturbation theory, at 500 eV and Γ. They were interpolated to 4×4×4 wavevectors, with the long-ranged forces of the Born charges. A mode's diffusivity sums its couplings to the others by the heat flux, and we gave that sum's delta function a Gaussian's standard deviation of 1.2 meV, which is four spacings of the lower half of the modes. The modes have Bose–Einstein statistics, and the structure is frozen at every temperature. Anharmonicity, the long free paths of sound waves, any electrons' heat and a film's interfaces are left out.", "known_error": "It usually reads low, and it failed its check on films. For about 55 bulk oxide glasses at room temperature, it gave a median 0.8 of the measured value, and 0.65 to 1.1 for eight in ten. About a quarter of those were measured as diffusivities, which we multiplied by our own heat capacities. For 19 oxide and nitride films the median was 0.8 too, but that range was 0.5 to 1.6, and it predicted the changes between one laboratory's films no better than assuming none. In–Zn and In–Ga–Zn oxides read 0.45 to 0.75, and no oxide of Hf or Zr could be checked. Other temperatures are nearly unchecked, and the cold values can be much lower still, as Si₃N₄'s was at 100 K.", "at_300_k_w_per_m_k": 0.876, "along_x_y_and_z_at_300_k_w_per_m_k": [0.911, 0.852, 0.866], "by_temperature_w_per_m_k": {"100 K": 0.418, "150 K": 0.586, "200 K": 0.713, "250 K": 0.807, "300 K": 0.876, "400 K": 0.965, "500 K": 1.02, "600 K": 1.05}}, "dielectric_response": {"method": "Perturbation theory in r²SCAN+rVV10 by our DFT code, on a shifted 2×2×2 mesh, with the ions' part from the harmonic modes at Γ. One soft mode can dominate that part in a cell.", "known_error": "These weren't themselves checked against measurements. In 356 oxide cells both constants were a median 2% above those of a method in VASP, whose static constant erred by about 25% against measured oxides. That one was 1.6 to 1.8 times too high for five of nine films with much La or Zr, and only 0.4 to 0.6 of the four highest measured constants, those of Nb₂O₅, SrTa₂O₆, LaLuO₃ and a bismuth borate.", "electronic_dielectric_constant": 4.62, "static_dielectric_constant": 20.0, "mean_born_charges_e": {"Hf": 5.08, "Nb": 5.9, "O": -2.5, "Zr": 5.45}}, "run_times": ["r²SCAN+rVV10 relaxation, perturbation theory with a field and Allen–Feldman sums in our DFT code (96 atoms): 595 s on 16 vCPUs (AMD EPYC)."]}